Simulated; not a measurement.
{"formula": "Y4As2TeSe", "space_group": "P2/m", "property": "surface energy and work function", "of": {"face": "(0 0 1)", "termination": "half a plane of TeSe, with 2 Y at 1.87 Å beneath it as cut"}, "method": {"name": "r²SCAN+rVV10 on a slab", "program": "dft", "known_error": "In our r²SCAN tests, work functions were 0.2 eV too low on average and up to 0.7 (37 faces of 16 crystals), and five elements' mean surface energies within 21% of measurement; compounds' are untested."}, "notes": ["The surface stress is rough: in our test on one face of a metal, it went from 0.8 to 1.9 N/m with the mesh and the thickness.", "The cut leaves half of one plane on each side, and a face that ends in a whole plane can have very different values.", "The cut breaks 10.1 Y–Se (3.00 to 3.01 Å) and 10.1 Y–Te (3.06 to 3.07 Å) bonds per nm², for the two new faces together.", "The slab is bare and stoichiometric. A learned potential (PET-OMat) chose its cut and starting positions, from which r²SCAN+rVV10 relaxed it. A reconstruction may have been missed, and no other thickness was tried.", "The values leave out spin–orbit coupling."], "structure": {"cell": {"a": 7.169, "b": 4.135, "c": 7.264, "beta": 109.18}, "sites": [["Y", "2m", 0.2659, 0, 0.7757], ["Y", "2n", 0.2503, 0.5, 0.2302], ["As", "1a", 0, 0, 0], ["As", "1e", 0.5, 0.5, 0], ["Te", "1f", 0, 0.5, 0.5], ["Se", "1g", 0.5, 0, 0.5]], "relaxed_in": "r²SCAN+rVV10", "starting_structure": "a calculated one from the Alexandria database", "slab": {"atoms": 32, "thickness_A": 13.7, "surface_cell": {"a": 7.17, "b": 8.27, "gamma": 90.0}}}, "values": {"surface_energy_J_per_m2": 1.19, "work_function_eV": 4.43, "tensile_surface_stress_averaged_over_directions_N_per_m": 0.7, "outer_atoms_move_out_from_slab_middle_A": {"Se": -0.23, "Te": 0.11}}, "ground_state": {"method": "r²SCAN+rVV10", "program": "dft", "energy_above_hull_meV_per_atom": 23, "magnetic_order": "none"}, "run_times": {"this_property": ["The learned potential PET-OMat, first guess at the structure, which DFT may not use (8 atoms): 8 s on 4 vCPUs (Intel Xeon).", "The learned potential PET-OMat, screening and relaxations of candidate slabs, 3 runs (at most 112 atoms): from 40 s (1 face) to 2.5 min (13 faces) on 16 vCPUs, summing to 4.2 min.", "r²SCAN+rVV10 relaxation in a fixed cell, 3 runs (cell with vacuum): from 27 s (24 atoms, 45 k-points, 5 steps) to 54 s (32 atoms, 30 k-points, 4 steps) on 16 vCPUs (AMD EPYC), summing to 2.0 min.", "r²SCAN+rVV10 single point, 6 runs: from 24 s (8 atoms, 1,127 k-points) to 1.8 min (32 atoms, 49 k-points, cell with vacuum) on 16 vCPUs, summing to 4.9 min.", "Together these used 3.0 vCPU-hours.", "These runs were for 3 cuts of its faces together."]}}